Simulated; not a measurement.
{"formula": "W4Rh5Zn", "space_group": "P4/mmm", "property": "optical response and colour of a metal", "method": {"name": "r²SCAN", "program": "dft", "known_error": "In our tests on 21 metals, its reflectance near 633 nm missed the measured one by 4 percentage points in the median, but by 19 to 28 in copper, TiN and AuAl₂, and in an earlier test by 38 in VN."}, "notes": ["The spectrum is that of independent particles, without local fields or spin–orbit coupling. The free electrons' damping isn't calculated, but taken as 0.1 eV. The transitions between bands are smeared by 0.1 eV, and their lifetimes, which would smooth peaks and dips, are left out.", "A reflectance is a flat surface's at normal incidence, and the colour is that of its mirror reflection in daylight. They and ε are means over polarisations. The film is free-standing and has that mean ε, and the sunlight is AM1.5G. The sphere is far smaller than the wavelength, and a value for a range is a mean over photon energy.", "The lowest plasmon is taken as the first energy at which ε₁ rises through zero with an ε₂ under 2, or under 5 if that zero is sharp."], "structure": {"cell": {"a": 2.761, "c": 18.854}, "sites": [["W", "2g", 0, 0, 0.103], ["W", "2g", 0, 0, 0.3089], ["Rh", "1c", 0.5, 0.5, 0], ["Rh", "2h", 0.5, 0.5, 0.2052], ["Rh", "2h", 0.5, 0.5, 0.4061], ["Zn", "1b", 0, 0, 0.5]], "relaxed_in": "r²SCAN", "starting_structure": "a calculated one from the Alexandria database"}, "values": {"unscreened_plasma_energy_of_free_electrons_eV": 6.36, "least_unscreened_plasma_energy_over_polarisations_eV": 5.18, "polarisation_of_plasmon_and_onset": "across c", "lowest_plasmon_eV": null, "interband_onset_eV": null, "reflectance_percent": {"450 nm": 60, "550 nm": 62, "633 nm": 62, "650 nm": 62}, "permittivity_at_633_nm": {"ε1": 3.0, "ε2": 36}, "interband_ε2": {"0.5 eV": 38, "0.75 eV": 27, "1 eV": 26, "1.25 eV": 31, "1.5 eV": 35, "2 eV": 36, "3 eV": 22, "5 eV": 13}, "colour_CIELAB": {"L*": 83, "a*": -1, "b*": 1, "C*": 2}, "sunlight_absorbed_by_an_opaque_piece_percent": 36, "daylight_through_a_10_nm_film_percent": 12, "width_of_hyperbolic_range_eV": 0.0, "absorption_of_a_small_sphere_in_water_um2_per_um3": {"400 to 700 nm": 9.3, "700 to 1350 nm": 4.0}, "mean_interband_ε2_from_800_to_2500_nm": 30}, "ground_state": {"method": "r²SCAN", "program": "dft", "energy_above_hull_meV_per_atom": 30, "magnetic_order": "none"}, "notes_on_the_results": {"notes": ["The free electrons' plasma energy is 6.36 eV (6.9 across c and 5.2 along c). The plasmon is given for light polarised across c, where the crystal conducts best. That polarisation's ε₁ first rises through zero at 1.15 eV, but with an ε₂ of 33 that is too damped to count as a plasmon. That polarisation has no plasmon up to 24 eV.", "Up to 8 eV, the mean ε₂ of the transitions between bands has a local peak of 37 at 1.8 eV. For light polarised across c, the ε₂ of the transitions between bands is already over 1 at 0.3 eV, the lowest energy that is looked at, so no onset is given.", "At 633 nm, by axis, ε is 5.1 + 39i across c and −1.3 + 29i along c.", "The absorption of a small sphere of it in water has no strong, clear peak between 0.5 and 5 eV, but rises to 41 μm² per μm³ by 5 eV. The sphere's plasmon needs ε₁ near −3.5 and a small ε₂.", "From 2.87 eV to 4.12 eV, ε₁ is negative for one polarisation and positive for another, and that is the widest of several such stretches. But to count as hyperbolic it has to be larger in size than ε₂ in both, and no such range is 0.05 eV wide. Within that stretch it comes nearest at 3.60 eV, where ε is −6.5 + 20i across c and 4.0 + 19i along c."]}, "run_times": {"this_property": ["r²SCAN single point with independent-particle optics (10 atoms, 484 k-points, 242-point k-mesh for the optics, 169 bands, k·p interpolation between the k-points): 2.1 min on 4 vCPUs (AMD EPYC)."]}}